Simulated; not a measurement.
{"formula": "AgInS2", "space_group": "R-3m", "property": "pair of antisites", "of": {"defect": "Ag and In on each other's sites", "charge": 0}, "method": {"name": "r²SCAN supercell, relaxed in a fixed cell", "program": "dft", "known_error": "It wasn't checked against measurement; in seven tests a larger cell changed it by up to 0.34 eV, and may change it by more where the two atoms aren't neighbours or leave their sites."}, "notes": ["Two nearby atoms of unlike elements, from among Ag and In, were exchanged in a supercell of 64 atoms that repeats every 10.9 Å, and all atoms were relaxed in the fixed cell.", "Only the neutral defect was calculated, though in a crystal with a gap a charged one may cost less.", "The remaining notes are on the crystal's structure and ground state.", "The measured crystal that matches it was made under high pressure, and may be only metastable at normal pressure.", "A real form can lie above another if it is made at high pressure or temperature. DFT can also misrank two forms, as r²SCAN puts rutile above anatase, and hcp Co above bcc.", "r²SCAN puts Cu's and Ag's filled d levels too high, so such a compound's gap is typically 0.6 to 1.1 eV too narrow, and can close."], "values": {"energy_to_exchange_two_nearby_atoms_eV": 0.89}, "structure": {"cell": {"a": 3.787, "c": 19.266}, "sites": [["Ag", "3a", 0, 0, 0], ["In", "3b", 0, 0, 0.5], ["S", "6c", 0, 0, 0.2442]], "relaxed_in": "r²SCAN", "starting_structure": "a calculated one from the Materials Project"}, "ground_state": {"method": "r²SCAN", "program": "dft", "energy_above_hull_meV_per_atom": 44, "magnetic_order": "none"}, "notes_on_the_results": {"notes": ["The pair is Ag–In (3.88 Å), whose exchange takes 0.89 eV.", "The mean distance to the atoms that were nearest to each site goes from 2.78 to 2.67 Å with In on Ag's site (6 S) and from 2.65 to 2.78 Å with Ag on In's site (6 S).", "The crystal's gap in r²SCAN is 0.40 eV, and the swap leaves 2.0 electrons in it, about 0.3 eV above the valence band (from −0.3 to 1.2 eV in this cell). In so small a cell, the swap's energy can lie 0.5 eV from a lone one's.", "A learned potential (PET-OMat) gave DFT its first guess, and found no other low minimum by pushing the atoms around this pair, leaving aside any in which it goes back.", "The remaining notes are on the crystal's structure and ground state.", "The crystal lies 44 meV per atom above another structure of this formula, a measured one (COD 1509402) in space group I-42d."]}, "run_times": {"this_property": ["The learned potential PET-OMat, relaxations of a supercell with an antisite pair (64 atoms, 1 defect position): 47 s on 16 vCPUs (AMD EPYC).", "r²SCAN relaxation in a fixed cell, 2 runs (64 atoms, 3×3×3 k-mesh): 1.9 min (5 steps) and 1.9 min (4 steps) on 16 vCPUs (AMD EPYC).", "r²SCAN single point, 3 runs (64 atoms): from 57 s (32 k-points) to 2.4 min (3×3×3 k-mesh, spin-polarised) on 16 vCPUs (AMD EPYC), summing to 5.2 min.", "r²SCAN single point (4 atoms, 432 k-points): 6 s on 4 vCPUs (AMD EPYC).", "Together these used 2.6 vCPU-hours.", "Its runs, timed or not, include those on the perfect crystal."]}}